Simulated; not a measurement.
{"formula": "Nb2RhZn", "space_group": "P4/mmm", "property": "electric field gradients and quadrupole couplings", "method": {"name": "r²SCAN", "program": "dft", "known_error": "In our tests on 74 crystals, 83 quadrupole couplings of various elements lay typically 10% from the measured ones, and within 25% four times in five, though small ones can be far off."}, "notes": ["The gradients are for atoms at rest. Vzz is the tensor's principal value of largest size. A coupling is the size of eQVzz/h, for the isotope's tabulated quadrupole moment Q (Stone, IAEA, INDC(NDS)-0833, 2021)."], "caution": "Some of these results are doubtful; see the notes after them.", "structure": {"cell": {"a": 3.93, "c": 4.05}, "sites": [["Nb", "2e", 0, 0.5, 0.5], ["Rh", "1a", 0, 0, 0], ["Zn", "1c", 0.5, 0.5, 0]], "relaxed_in": "r²SCAN", "starting_structure": "a calculated one from the Alexandria database"}, "values": {"sites": {"Nb": {"Vzz_1e21_V_per_m2": 1.23, "asymmetry": 0.44, "Vzz_axis": "at right angles to c", "isotope": "93Nb", "quadrupole_coupling_size_MHz": 9.51, "highest_NQR_line_MHz": 1.56}, "Rh": {"Vzz_1e21_V_per_m2": -3.87, "asymmetry": 0.0}, "Zn": {"Vzz_1e21_V_per_m2": -1.88, "asymmetry": 0.0, "isotope": "67Zn", "quadrupole_coupling_size_MHz": 5.53, "highest_NQR_line_MHz": 1.66}}}, "ground_state": {"method": "r²SCAN", "program": "dft", "energy_above_hull_meV_per_atom": 92, "magnetic_order": "none"}, "notes_on_the_results": {"notes": ["By Löwdin's projections, Nb's d orbitals hold 4.50 electrons, and dxy + dx²−y² − (dxz + dyz)/2 − dz² is −0.17, with z along the axis of Vzz. These counts move charge from anions to cations, so they compare only between sites with like neighbours, and to about 0.03 electron. A positive imbalance makes Vzz more positive, but uneven p orbitals, which aren't counted, often outweigh it.", "At Rh and Zn, a coarser mesh of k-points may change the gradient by up to a quarter, or by 0.04 × 10²¹ V/m² where it is small."]}, "run_times": {"this_property": ["r²SCAN single point with electric field gradients (4 atoms, 15,876 k-points): 36 s on 16 vCPUs (Intel Xeon).", "r²SCAN single point with electric field gradients (4 atoms, 6,300 k-points): 30 s on 4 vCPUs (Intel Xeon).", "r²SCAN single point (4 atoms, 3,168 k-points): 30 s on 4 vCPUs (Intel Xeon).", "Together these used 14 vCPU-minutes."]}}